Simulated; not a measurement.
{"formula": "Sc3Rh2Si3", "space_group": "Cmcm", "property": "orbital make-up of the electronic states", "method": {"name": "r²SCAN, with Löwdin's projections of the states", "program": "our DFT code", "known_error": "In our tests on 61 crystals, our DFT code and VASP agreed within 0.05 eV on a centre and 1 point on a share nine times in ten, but another choice of orbitals often changes a share by 10 to 60% of itself, and typically moves a centre by 0.1 eV, or by 0.3 for an early metal's d and 0.7 for a metal's p."}, "notes": ["Our DFT code projects the states on free atoms' orbitals, made orthogonal by Löwdin's method, and our own script averages over energy, so counts and shares are approximate.", "A shell's centre is the mean energy of the middle 80% of its filled states, over all its element's atoms, and its marks are the means around their 10% and 90% points. Its count includes its share of the bonds, so a formally empty shell has one too.", "Energies are from the Fermi level, and states are counted down to −12 eV, or −17 for Sc 3d and Si 3p. A shell may have gaps between its marks, so its centre is a mean and needn't be a level. Weight in a distant band can pull a mark far out, and the centre too.", "Densities of states are of both spins, and are converged to about 5%, except beside narrow peaks and in dips. Those at the Fermi level are averaged over about 0.1 eV, so beside a steep edge they take in its tail.", "The rest of the states lies in shells that aren't named, such as most elements' outer s, or in no orbital, as between the atoms. Most metals' empty p shells aren't projected on, so their neighbours' counts and shares take in part of that weight.", "The d shell of Sc is wide enough to take in part of the neighbours' states, so its weight in the filled states and at the Fermi level can be too high."], "structure": {"cell": {"a": 4.016, "b": 10.224, "c": 12.992}, "sites": [["Sc", "4c", 0, 0.1507, 0.25], ["Sc", "8f", 0, 0.4235, 0.1147], ["Rh", "8f", 0, 0.2842, 0.5837], ["Si", "4c", 0, 0.8433, 0.25], ["Si", "8f", 0, 0.1064, 0.0407]], "relaxed_in": "r²SCAN", "starting_structure": "a calculated one from the Open Quantum Materials Database"}, "values": {"filled_shells": {"Sc 3d": {"electrons_per_atom": 1.8, "centre_eV": -2.12, "lower_mark_eV": -6.1, "upper_mark_eV": -0.3}, "Rh 4d": {"electrons_per_atom": 8.4, "centre_eV": -3.24, "lower_mark_eV": -5.2, "upper_mark_eV": -1.3}, "Si 3p": {"electrons_per_atom": 3.1, "centre_eV": -3.33, "lower_mark_eV": -5.9, "upper_mark_eV": -0.9}}, "states_at_the_fermi_level_per_eV_per_atom": 0.45, "mean_states_per_eV_per_atom_in_ranges_from_the_fermi_level": {"−1.5 to 0 eV": 0.58, "−0.3 to 0 eV": 0.46, "0 to 0.3 eV": 0.46, "0 to 1.5 eV": 0.53}, "shares_at_the_fermi_level_percent": {"Sc 3d": 44, "Rh 4d": 27, "Si 3p": 21, "the rest": 7}, "states_at_the_fermi_level_per_eV_per_atom_of_its_element": {"Sc 3d": 0.53, "Rh 4d": 0.49, "Si 3p": 0.25}}, "ground_state": {"method": "r²SCAN", "program": "our DFT code", "energy_above_hull_meV_per_atom": 17, "magnetic_order": "none"}, "notes_on_the_results": {"notes": ["Within 1.5 eV of the Fermi level the density of states, per eV and atom and averaged over about 0.1 eV, is highest (0.84) at −1.00 eV. Within 1.5 eV of the Fermi level it is lowest (0.35) at −0.60 eV."]}, "run_times": {"this_property": ["Our DFT code, r²SCAN single point with density of states (16 atoms, 300 k-points, 1,620-point k-mesh for the density of states): 49 s on 16 vCPUs (AMD EPYC)."]}}